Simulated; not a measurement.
{"formula": "Ba2CaYTe4", "space_group": "P2/m", "property": "electric field gradients and quadrupole couplings", "method": {"name": "r²SCAN+rVV10", "program": "dft", "known_error": "In our tests on 74 crystals, 83 quadrupole couplings of various elements lay typically 10% from the measured ones, and within 25% four times in five, though small ones can be far off."}, "notes": ["The gradients are for atoms at rest. Vzz is the tensor's principal value of largest size. A coupling is the size of eQVzz/h, for the isotope's tabulated quadrupole moment Q (Stone, IAEA, INDC(NDS)-0833, 2021). A site's number counts its element's sites in the structure's order.", "Spin–orbit coupling is left out, which can move the gradients at and beside Te. In our tests it moved some heavy elements' by next to nothing, and Bi's in Bi₂Se₃ by over half."], "caution": "Some of these results are doubtful; see the notes after them.", "structure": {"cell": {"a": 8.011, "b": 4.613, "c": 8.191, "beta": 108.94}, "sites": [["Ba", "1a", 0, 0, 0], ["Ba", "1e", 0.5, 0.5, 0], ["Ca", "1f", 0, 0.5, 0.5], ["Y", "1g", 0.5, 0, 0.5], ["Te", "2m", 0.2446, 0, 0.7194], ["Te", "2n", 0.2647, 0.5, 0.282]], "relaxed_in": "r²SCAN+rVV10", "starting_structure": "a calculated one from the Alexandria database"}, "values": {"sites": {"Ba1": {"Vzz_1e21_V_per_m2": -2.35, "asymmetry": 0.19, "Vzz_axis": "at 51° to its shortest bond (to Te)", "isotope": "137Ba", "quadrupole_coupling_size_MHz": 13.4, "highest_NQR_line_MHz": 6.74}, "Ba2": {"Vzz_1e21_V_per_m2": -2.89, "asymmetry": 0.21, "Vzz_axis": "at 49° to its shortest bond (to Te)", "isotope": "137Ba", "quadrupole_coupling_size_MHz": 16.5, "highest_NQR_line_MHz": 8.3}, "Ca": {"Vzz_1e21_V_per_m2": 0.34, "asymmetry": 0.36, "isotope": "43Ca", "quadrupole_coupling_size_MHz": 0.336, "highest_NQR_line_MHz": 0.071}, "Y": {"Vzz_1e21_V_per_m2": -0.69, "asymmetry": 0.77}, "Te1": {"Vzz_1e21_V_per_m2": 4.16, "asymmetry": 0.03}, "Te2": {"Vzz_1e21_V_per_m2": -4.11, "asymmetry": 0.46}}}, "ground_state": {"method": "r²SCAN+rVV10", "program": "dft", "energy_above_hull_meV_per_atom": 27, "magnetic_order": "none"}, "notes_on_the_results": {"notes": ["At Ca, Y, Te1 and Te2, a coarser mesh of k-points may change the gradient by up to a quarter, or by 0.04 × 10²¹ V/m² where it is small."]}, "run_times": {"this_property": ["r²SCAN+rVV10 single point with electric field gradients, 2 runs (8 atoms): 23 s (686 k-points) and 39 s (1,400 k-points) on 16 vCPUs (AMD EPYC)."]}}